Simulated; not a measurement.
{"formula": "V5W2Mo5", "space_group": "C2/m", "property": "electric field gradients and quadrupole couplings", "method": {"name": "r²SCAN", "program": "dft", "known_error": "In our tests on 74 crystals, 83 quadrupole couplings of various elements lay typically 10% from the measured ones, and within 25% four times in five, though small ones can be far off."}, "notes": ["The gradients are for atoms at rest. Vzz is the tensor's principal value of largest size. A coupling is the size of eQVzz/h, for the isotope's tabulated quadrupole moment Q (Stone, IAEA, INDC(NDS)-0833, 2021). A site's number counts its element's sites in the structure's order.", "Spin–orbit coupling is left out, which can move the gradients at and beside W. In our tests it moved some heavy elements' by next to nothing, and Bi's in Bi₂Se₃ by over half."], "caution": "Some of these results are doubtful; see the notes after them.", "structure": {"cell": {"a": 9.239, "b": 4.351, "c": 9.262, "beta": 109.53}, "sites": [["V", "2a", 0, 0, 0], ["V", "4i", 0.1659, 0, 0.5017], ["V", "4i", 0.2512, 0, 0.2542], ["W", "4i", 0.0804, 0, 0.7489], ["Mo", "2d", 0, 0.5, 0.5], ["Mo", "4i", 0.3326, 0, -0.0001], ["Mo", "4i", 0.4124, 0, 0.7477]], "relaxed_in": "r²SCAN", "starting_structure": "a calculated one from the Alexandria database"}, "values": {"sites": {"V1": {"Vzz_1e21_V_per_m2": -1.16, "asymmetry": 0.08, "Vzz_axis": "towards a neighbouring W", "isotope": "51V", "quadrupole_coupling_size_MHz": 1.46, "highest_NQR_line_MHz": 0.312}, "V2": {"Vzz_1e21_V_per_m2": 0.49, "asymmetry": 0.53, "Vzz_axis": "along b", "isotope": "51V", "quadrupole_coupling_size_MHz": 0.618, "highest_NQR_line_MHz": 0.129}, "V3": {"Vzz_1e21_V_per_m2": 0.63, "asymmetry": 0.63, "Vzz_axis": "at 44° to its shortest bond (to Mo)", "isotope": "51V", "quadrupole_coupling_size_MHz": 0.798, "highest_NQR_line_MHz": 0.164}, "W": {"Vzz_1e21_V_per_m2": null}, "Mo1": {"Vzz_1e21_V_per_m2": 1.02, "asymmetry": 0.12, "isotope": "95Mo", "quadrupole_coupling_size_MHz": 0.542, "highest_NQR_line_MHz": 0.162}, "Mo2": {"Vzz_1e21_V_per_m2": -1.85, "asymmetry": 0.09, "isotope": "95Mo", "quadrupole_coupling_size_MHz": 0.986, "highest_NQR_line_MHz": 0.295}, "Mo3": {"Vzz_1e21_V_per_m2": 0.88, "asymmetry": 0.15, "isotope": "95Mo", "quadrupole_coupling_size_MHz": 0.47, "highest_NQR_line_MHz": 0.14}}}, "ground_state": {"method": "r²SCAN", "program": "dft", "energy_above_hull_meV_per_atom": 15, "magnetic_order": "none"}, "notes_on_the_results": {"notes": ["In 10²¹ V/m², Vzz comes out as +1.67 (asymmetry 0.89) at W. That isn't given as a value, since it changes much with the k-points.", "At V1, a coarser mesh of k-points changes the gradient by 11%.", "At V2, a coarser mesh of k-points changes the gradient by 18%.", "At V3, a coarser mesh of k-points changes the gradient by 11%.", "By Löwdin's projections, V1's d orbitals hold 3.91 electrons, and dxy + dx²−y² − (dxz + dyz)/2 − dz² is −0.06, with z along the axis of Vzz; V2's d orbitals hold 3.93 electrons, and dxy + dx²−y² − (dxz + dyz)/2 − dz² is +0.01, with z along the axis of Vzz; V3's d orbitals hold 3.91 electrons, and dxy + dx²−y² − (dxz + dyz)/2 − dz² is +0.02, with z along the axis of Vzz. These counts move charge from anions to cations, so they compare only between sites with like neighbours, and to about 0.03 electron. A positive imbalance makes Vzz more positive, but uneven p orbitals, which aren't counted, often outweigh it.", "At Mo1, Mo2 and Mo3, a coarser mesh of k-points may change the gradient by up to a quarter, or by 0.04 × 10²¹ V/m² where it is small.", "Where the asymmetry is near 1, Vzz's sign and axis say little."]}, "run_times": {"this_property": ["r²SCAN single point with electric field gradients, 2 runs (12 atoms): 13 s (540 k-points) and 26 s (1,152 k-points) on 16 vCPUs (AMD EPYC).", "r²SCAN single point (12 atoms, 540 k-points): 20 s on 16 vCPUs (AMD EPYC).", "Together these used 16 vCPU-minutes."]}}